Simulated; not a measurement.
{"fragment": "Rh(CH2CHCH2)(CH2CHCH)", "formula": "RhC6H9", "covered_by": "I*, 3 in the cell, or 3.0 a nm²", "face": "RhAl(110)", "about": "Part of a network of reactions for the thermal atomic layer deposition of RhAl on itself. The slab was cut from the crystal at rev-vdW-DF2's lattice (a = 2.990 Å), and is 6.4 Å thick, with its lowest 50% of atoms held and Al and Rh outermost. In rev-vdW-DF2 it had the lowest surface energy of 8 endings of 5 low-index faces that aren't polar, each in its smallest cell, at chemical potentials midway between those of the film's equilibria with its two neighbouring solids. In rev-vdW-DF2's tests of this slab with Cl, CO and an adatom, a finer k-mesh than the energies' moved an energy of adsorption by up to 0.04 eV (2.3%), a wider cell (where the site was the same) by 0.009 eV (0.5%), and more held layers by 0.06 eV (3.7%), where the percentages are of those energies' mean size.", "method": "Plane-wave PAW DFT in our DFT code. rev-vdW-DF2 made the structures and vibrations, from starts that learned potentials proposed, and r²SCAN+rVV10, optB88-vdW and RPBE are single points on those structures. optB88-vdW is close kin to rev-vdW-DF2, so their agreement shows little. RPBE has no dispersion, so it binds large fragments too weakly, to the slab and to each other. A star marks what is adsorbed. Energies are electronic, with no zero-point energy unless they say so. PET-MAD ran with D3 dispersion. The slab is Al32Rh32, with its lowest 32 atoms held, in a cell of 1.01 nm² by 25 Å, with a dipole correction. Its k-mesh is 2×2 shifted for structures and 3×3 for energies, which are extrapolated from a Gaussian smearing of 0.2 eV. Each energy had a search for lower electronic states. rev-vdW-DF2's also tested for a magnet, and the other methods have spin only where it found one. In a bond or a structure the slab's atoms are marked (s) and the layer's (l), and z is from the slab's highest atom under the layer alone. Atoms count as bonded within 1.22 times the sum of their covalent radii plus 0.1 Å, and hollows of different stacking aren't told apart. Wavenumbers are with the slab held still, so by the reduced mass the stretch of a bond to one of its atoms is too low, by up to about half where that atom is much the lighter. The layer is held still too, so the stretch of a heavy atom's bond to one of its light atoms can be several times too low. The layer's copies are spectators, and whatever the equation names is added to them. Every structure has that same count, which stay whole on the slab but are arranged anew, and its energy is taken against the layer alone, as its own search arranged it, which needn't be the lowest way. What is added can squeeze the spectators into the rest of a small cell, which can cost more than on a wide face at this coverage. Only a metal atom that is added, bare or in a complex, may bond to spectators, and not if one of its ligands is their like. Any other bond to one counts as another species, and so as another step. Whether such a layer would form, or last at a process's temperature, isn't tested here.", "the_layer_alone_in_rev-vdW-DF2": {"copies_by_their_bonds": {"I to 1 Al and 2 Rh": 3}}, "known_errors": ["Against 9 binding energies of H, O and small molecules on Ru, Rh and Ir, derived from measurements, the mean absolute error was 0.33 eV (29% of the mean size) in rev-vdW-DF2, 0.49 (43%) in r²SCAN+rVV10, 0.33 (29%) in optB88-vdW and 0.29 (25%) in RPBE. In rev-vdW-DF2, all of them were too strong. RPBE's error is mostly that of NH₃ and two alkanes, which it binds too weakly or not at all. In rev-vdW-DF2, 7 differences between them of over 0.2 eV (0.61 on average) were 25% off, and 100% had the right sign. So rev-vdW-DF2 missed our pass mark (0.2 eV and 25%, with differences under 50% off and 85% right in sign). Trends between faces are barely tested. No measured case had a halogen, a precursor or a large ligand, or was on Mo or a compound.", "In all 26 whole reactions that were checked against tabulated enthalpies (of metal halides, carbonyls and RuO₄), all four methods put the way from the gaseous precursor to the film too far uphill, by a mean 1.6 to 1.9 eV a molecule (47% to 57% of the mean size). Their spread doesn't show this error, and how it's shared among the steps is unknown.", "That check is of clean faces. Among spectators only two values were checked, water's binding among O on Ru and CO's barrier to burning among O on Rh (with 0.44 of a layer, against the measured 0.5), and the mean absolute error was 0.18 eV (20% of the mean size) in rev-vdW-DF2, 0.33 (37%) in r²SCAN+rVV10, 0.18 (21%) in optB88-vdW and 0.27 (30%) in RPBE. These are too few for a pass.", "A lower arrangement may exist. A fragment that is no step's reactant has seldom had such a start.", "Of 161 random states and tops on covered faces, a search twice as long from another seed found one lower by over 0.1 eV for 29 (18%), by 1.12 eV at most, and only a higher one for 25. It found one for 1 of the 2 that had none.", "In 14 random cases with no spin in the narrower cells, VASP's r²SCAN+rVV10 gave the saddles' heights over their two ends within 0.008 eV of this program's on average (1.0% of their mean size), and 0.04 eV at worst."], "search": "The learned potential PET-MAD relaxed 72 starts, and then 32 changes to the lowest. Another learned potential relaxed the lowest again. DFT relaxed 3 of the proposed structures.", "reaction": "Rh(solid) + 6 CH4(g) → Rh(CH2CHCH2)(CH2CHCH)* + 7.5 H2(g)", "its_energy_eV": {"covered": {"rev-vdW-DF2": 5.34, "r²SCAN+rVV10": 5.81, "optB88-vdW": 5.27, "RPBE": 7.6, "range": "2.33 eV, 39% of their mean size (0.54 eV without RPBE)", "signs": "agree"}, "clean": {"rev-vdW-DF2": 5.04, "r²SCAN+rVV10": 5.5, "optB88-vdW": 5.04, "RPBE": 6.93}}, "rise_from_the_clean_face_eV": {"rev-vdW-DF2": 0.3, "r²SCAN+rVV10": 0.31, "optB88-vdW": 0.24, "RPBE": 0.67, "range": "0.43 eV, 113% of their mean size (0.07 eV without RPBE)", "signs": "agree"}, "in_rev-vdW-DF2": {"bonded": "Rh to 2 Al and 2 Rh; C to 1 Rh (×3)", "bonded_on_the_clean_face": "Rh to 2 Al and 2 Rh; C to 1 Rh (×3)", "bonds_to_the_slab_Å": {"Rh1–Al(s)": [2.38, 2.46], "Rh1–Rh(s)": [2.73, 2.95], "C10–Rh(s)": [2.13], "C12–Rh(s)": [2.43], "C14–Rh(s)": [2.23]}, "own_bonds_Å": {"Rh1–C2": 2.16, "Rh1–C5": 2.16, "C2–C5": 1.41, "Rh1–C7": 2.34, "C5–C7": 1.42, "Rh1–C10": 2.03, "C10–C12": 1.46, "C12–C14": 1.42}, "bader_charge_e": -0.98, "bader_charges_e": {"Rh1": -0.49, "C2": -0.11, "C5": -0.07, "C7": -0.17, "C10": -0.23, "C12": -0.12, "C14": -0.12}, "work_function_eV": {"the_layer_alone": 4.81, "with_it": 4.4}, "wavenumbers_cm-1": "81 83 95 109 152 153 167 216 279 284 368 381 404 420 476 513 588 672 737 752 821 849 889 902 921 930 944 954 1002 1032 1194 1200 1200 1206 1349 1367 1433 1438 1476 2917 2957 2994 3011 3014 3039 3099 3100 3115", "to_the_nearest_spectators_Å": ["H9–I(l) 2.76", "H6–I(l) 2.95", "H8–I(l) 3.09"], "structure_Å": "Rh1 0.00 0.00 1.76; C2 0.01 0.26 3.90; H3 -0.51 -0.65 4.21; H4 0.96 0.46 4.41; C5 -0.71 1.32 3.31; H6 -0.26 2.32 3.29; C7 -1.90 1.09 2.58; H8 -2.44 1.98 2.24; H9 -2.53 0.24 2.84; C10 1.85 -0.82 1.95; H11 1.95 -1.76 2.51; C12 3.03 0.02 2.06; H13 3.97 -0.49 2.34; C14 3.06 1.44 2.15; H15 3.95 1.91 2.55; H16 2.12 1.95 2.40; Al(s) -1.09 -1.28 -0.04; Al(s) 0.69 1.35 -0.08; Rh(s) -1.93 1.22 -0.11; Rh(s) 1.57 -1.18 -0.13; Rh(s) 3.32 1.21 -0.05; I(l) -3.53 -2.30 2.40; I(l) 0.16 5.05 2.23; I(l) -4.05 4.62 2.21"}, "run_times": ["a search for a fragment's layers with the learned potential PET-MAD (74 atoms): 1,069 s on 16 vCPUs (AMD EPYC).", "anneals by molecular dynamics, and relaxations with a learned potential, and not DFT (67 atoms): 62 s on one shared H100.", "relaxations with a learned potential, and not DFT, 2 runs (67 to 83 atoms): 1 to 2 s each on one shared H100.", "rev-vdW-DF2 relaxation of a slab in our DFT code, 7 runs (67 to 83 atoms): 38 to 213 s each on 16 vCPUs (AMD EPYC, Intel Xeon).", "rev-vdW-DF2 single point on a slab in our DFT code, with a search for lower electronic states, 4 runs (67 to 83 atoms): 18 to 324 s each on 16 vCPUs (AMD EPYC).", "a search for a fragment's poses with the learned potential PET-MAD (80 atoms): 939 s on 16 vCPUs (Intel Xeon).", "a search for a fragment's poses among spectators with the learned potential PET-MAD (83 atoms): 399 s on 16 vCPUs (Intel Xeon).", "r²SCAN+rVV10 single point on a slab in our DFT code, with a search for lower electronic states, 2 runs (67 to 83 atoms): 118 to 135 s each on 16 vCPUs (AMD EPYC, Intel Xeon).", "optB88-vdW single point on a slab in our DFT code, with a search for lower electronic states, 2 runs (67 to 83 atoms): 27 to 89 s each on 16 vCPUs (AMD EPYC, Intel Xeon).", "RPBE single point on a slab in our DFT code, with a search for lower electronic states, 2 runs (67 to 83 atoms): 20 to 62 s each on 16 vCPUs (AMD EPYC, Intel Xeon).", "rev-vdW-DF2 force constants of an adsorbate by finite differences in our DFT code, 3 runs (83 atoms): 821 to 1,687 s each on 16 vCPUs (Intel Xeon)."]}